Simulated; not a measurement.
{"formula": "Hf6CuTe2", "space_group": "P-62m", "property": "Bader charges", "method": {"name": "r²SCAN, with Bader's analysis of the density", "program": "our DFT code", "known_error": "In our tests on over 100 crystals, our DFT code's and VASP's mean charges of an element differed by 0.01 e in the median, and by about 0.3 e at most, in perchlorates, where our DFT code's match a calculation with all the electrons."}, "notes": ["Sites are numbered by element in the order of the structure's list, and are given only where an element's atoms differ by 0.05 e or more.", "A Bader charge is not an oxidation state: in a salt it's usually smaller, and in an alloy it also counts how the atoms share the space.", "Our own script averages the atoms' charges, and gives any maximum of the density on a bond between two like atoms of a non-metal or metalloid to those atoms.", "Electrons between the atoms, as in an electride, count as an atom's unless the density has a maximum there.", "The values leave out spin–orbit coupling."], "values": {"mean_charges_e": {"Hf": 0.88, "Cu": -1.78, "Te": -1.74}, "charges_of_unlike_sites_e": {"Hf1": 0.82, "Hf2": 0.94}, "mean_basin_volumes_Å3": {"Hf": 18.1, "Cu": 19.1, "Te": 29.1}}, "structure": {"cell": {"a": 7.542, "c": 3.771}, "sites": [["Hf", "3f", 0.4036, 0, 0], ["Hf", "3g", 0.7615, 0, 0.5], ["Cu", "1a", 0, 0, 0], ["Te", "2d", "1/3", "2/3", 0.5]], "relaxed_in": "r²SCAN", "starting_structure": "a calculated one from the Alexandria database"}, "ground_state": {"method": "r²SCAN", "program": "our DFT code", "energy_above_hull_meV_per_atom": 20, "magnetic_order": "none"}, "run_times": {"this_property": ["Our DFT code, r²SCAN single point with Bader charges (9 atoms, 637 k-points): 55 s on 4 vCPUs (AMD EPYC)."]}}